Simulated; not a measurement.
{"formula": "BAs", "space_group": "F-43m", "property": "relaxed structure and ground state", "method": {"name": "B3LYP", "program": "dft", "in_general": "The crystal is relaxed with density functional theory in a plane-wave PAW code, using B3LYP, a hybrid functional that was fitted to molecules, with a fifth of exact exchange, with spin. DFT starts from a learned potential's guess (PET-MAD or PET-OMat) where that lies near the starting structure, and from the starting structure too where the guess goes far. A few collinear magnetic orders are tried wherever a moment survives, and the relaxation keeps the starting symmetry unless such an order lowers it. All this is at 0 K, for perfectly ordered crystals, without zero-point energy, spin–orbit coupling, a Hubbard U or long-range dispersion forces. Here r²SCAN relaxes each crystal first and searches its magnetic orders. B3LYP then relaxes it again on a coarser k-mesh, and its energy is corrected to the usual mesh by the change that r²SCAN shows between the two. In HSE06, where we tested it, that leaves an error of about 2 meV per atom in an insulator, and up to 20 in a metal. Where both functionals give a crystal no moments and a gap of over 0.15 eV, and r²SCAN shows that the coarser mesh displaces its structure, that is corrected in the same way."}, "values": {"volume_Å3_per_atom": 14.02, "density_g_per_cm3": 5.08, "formation_energy_eV_per_atom": -0.043, "band_gap_eV": 2.49, "least_direct_gap_eV": 4.54, "magnetic_order": "none"}, "structure": {"cell": {"a": 4.822}, "sites": [["B", "4a", 0, 0, 0], ["As", "4c", 0.25, 0.25, 0.25]], "relaxed_in": "B3LYP", "starting_structure": "a measured one from the Crystallography Open Database", "before_relaxation": {"space_group": "F-43m", "cell": {"a": 4.777}, "sites": [["B", "4a", 0, 0, 0], ["As", "4c", 0.25, 0.25, 0.25]]}}, "measured": ["Measured at an unlisted temperature: a = 4.777 Å (Wyckoff, Crystal Structures, volume 1, 1963; COD 9008833). The relaxed volume is 2.9% larger."], "notes_on_the_results": {"notes": ["Relaxed BAs: space group F-43m, 2 atoms in the primitive cell, 14.02 Å³ per atom, 5.08 g/cm³", "Neighbours: B has 4 As at 2.09 Å. As has 4 B at 2.09 Å.", "Formation energy: −0.043 eV per atom, from α-rhombohedral B (space group R-3m) and grey As (space group R-3m).", "Magnetism: no moments.", "r²SCAN had relaxed the crystal to 13.69 Å³ per atom.", "Band gap (B3LYP): 2.49 eV, indirect, from Γ to a point near k = (0.78, 0, 0). The least direct gap is 4.54 eV, at Γ. On this structure r²SCAN's gap is 1.40 eV, and its least direct gap is 3.41 eV. Here k is in the reciprocal axes of the conventional cell."]}, "run_times": {"this_calculation": ["r²SCAN single point, 4 runs (2 atoms): from 1 s (11×11×11 k-mesh) to 2 s (7×7×7 k-mesh, spin-polarised) on 4 vCPUs (Intel Xeon), summing to 5 s.", "r²SCAN relaxation (2 atoms, 7×7×7 k-mesh, 3 steps): 2 s on 4 vCPUs (Intel Xeon).", "B3LYP relaxation (2 atoms, 6×6×6 k-mesh, 4 steps): 11 s on 16 vCPUs (Intel Xeon).", "r²SCAN single point with band energies, 2 runs (2 atoms, 7×7×7 k-mesh): 1 s (bands at 73 k-points) and 1 s (bands at 8 k-points) on 4 vCPUs.", "B3LYP single point with band energies (2 atoms, 8×8×8 k-mesh, bands at 2 k-points): 4 s on 16 vCPUs (Intel Xeon).", "Together these used 4.6 vCPU-minutes."]}}